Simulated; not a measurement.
{"formula": "YbCu3Mn4O12", "space_group": "Im-3", "property": "relaxed structure and formation energy", "method": {"name": "r²SCAN+U (U = 3 eV on Cu and 1.7 eV on Mn)", "program": "dft", "known_error": "On oxides, oxysalts and halides of mono- and divalent Cu in our tests, each left out of the fit of its elements' energies, it missed measured formation enthalpies by 0.02 eV per atom on average."}, "notes": ["A learned potential took the relaxation's first steps, and DFT finished it. No distortion of lower symmetry was looked for, except any that an order of spins or orbitals brings, so the crystal may be unstable against one.", "The values with spin–orbit coupling rest on a further run, with no atom moved and the spins started along c. All the others leave it out.", "The hull is built from a list of measured and predicted phases of these elements, in the same method. Most of those were relaxed by a learned potential and then loosely by DFT, which in a few left the potential's cell as it was.", "The energies of the metals with a U, and of O₂, F₂ and Cl₂, each have a shift that is fitted to measured formation enthalpies.", "The states at the Fermi level are averaged over about 0.1 eV.", "The formation energy is relative to fcc Yb, Cu's fitted energy, Mn's fitted energy and O₂'s fitted energy.", "Our list of phases has no other structure of this formula, so none was compared.", "r²SCAN binds trivalent Yb too weakly, by about 0.6 eV for each Yb atom beyond its usual error, and divalent YbCl₂ by 0.4, in our tests against measurement. It also puts Yb's filled 4f levels too high, which narrows the gap of a compound of divalent Yb or closes it.", "r²SCAN+U can choose the wrong magnetic order, or give one to a crystal that really has none."], "caution": "Some of these results are doubtful; see the notes after them.", "structure": {"cell": {"a": 7.25}, "sites": [["Yb", "2a", 0, 0, 0], ["Cu", "6b", 0, 0.5, 0.5], ["Mn", "8c", 0.25, 0.25, 0.25], ["O", "24g", 0, 0.1784, 0.2978]], "relaxed_in": "r²SCAN+U (U = 3 eV on Cu and 1.7 eV on Mn)", "before_relaxation": {"source": "a calculated one from the Materials Project", "space_group": "Im-3", "cell": {"a": 7.373}, "sites": [["Yb", "2a", 0, 0, 0], ["Cu", "6b", 0, 0.5, 0.5], ["Mn", "8c", 0.25, 0.25, 0.25], ["O", "24g", 0, 0.1708, 0.3071]]}}, "values": {"formation_energy_eV_per_atom": -1.788, "energy_above_hull_meV_per_atom": 14, "band_gap_eV": 0.0, "states_at_fermi_level_per_eV_per_atom": 0.31, "unenhanced_sommerfeld_coefficient_mJ_per_K2_per_mol_of_atoms": 0.74, "density_g_per_cm3": 6.76, "volume_Å3_per_atom": 9.53, "magnetic_order": "ferrimagnetic", "kind_of_order_is_decided_in_this_method": true, "net_moment_μB_per_formula_unit": 11.0, "formation_energy_with_spin_orbit_eV_per_atom": -1.792, "band_gap_with_spin_orbit_eV": 0.0, "states_at_fermi_level_with_spin_orbit_per_eV_per_atom": 0.31, "dimensions_of_bonding": 3, "is_polar": false, "nearest_neighbours_Å": {"Mn–O": 1.92, "Cu–O": 1.96, "Yb–O": 2.52}, "neighbours": {"Yb": "12 O at 2.52 Å [YbO₁₂ icosahedron]", "Cu": "8 O (4 at 1.96 and 4 at 2.75 Å) [CuO₄ square, angles 83 to 97°; 4 more O at 3.18 Å]", "Mn": "6 O at 1.92 Å [MnO₆ octahedron]", "O": "2 Mn at 1.92 Å, 2 Cu at 1.96 and 2.75 Å and 1 Yb at 2.52 Å"}, "shortest_distances_of_other_pairs_Å": {"Yb–Mn": 3.14, "Cu–Mn": 3.14, "Yb–Cu": 3.63, "Cu–Cu": 3.63, "Mn–Mn": 3.63}, "lowest_mixture_of_other_formulas": [{"formula": "YbMn2O5", "space_group": "Pbam", "share_of_atoms": 0.4, "formation_energy_eV_per_atom": -2.517, "structure_is_from": "the Materials Project"}, {"formula": "CuO", "space_group": "C2/c", "share_of_atoms": 0.3, "formation_energy_eV_per_atom": -0.813, "structure_is_from": "the Materials Project"}, {"formula": "MnO2", "space_group": "P4_2/mnm", "share_of_atoms": 0.3, "formation_energy_eV_per_atom": -1.836, "structure_is_from": "the Materials Project"}], "energy_above_that_mixture_meV_per_atom": 14}, "notes_on_the_results": {"notes": ["Through its 12 O, Yb shares faces with 8 Mn, edges with 6 Cu, and corners with 12 Cu. Through its 8 O, Cu shares edges with 2 Yb, 4 Cu and 8 Mn, and corners with 4 Yb. Through its 6 O, Mn shares faces with 2 Yb, edges with 6 Cu, and corners with 6 Mn (Mn–O–Mn 142°).", "The relaxed crystal is itself among the listed phases, one from the Materials Project, and the Materials Project or the COD lists a sample in its space group.", "In its magnetic order, a distortion strains the crystal by up to 0.5%, which is averaged out in the structure that is given.", "Occupations of the d shells' natural orbitals, out of 1 for each spin, with U = 3 eV on Cu and 1.7 eV on Mn: Cu, majority 1.00 × 2, 0.99 × 2, 0.98 and minority 1.00, 0.99 × 2, 0.98, 0.36; Mn, majority 0.99 × 3, 0.57, 0.54 and minority 0.28, 0.27, 0.13, 0.11, 0.10.", "The electrons with a U may settle in several states, and this is the lowest that a search found in this cell.", "The crystal comes out as a metal with its U, which suits insulators: a U favours moments, and an order of charges or orbitals that would open a gap can be missed."]}, "run_times": {"relaxation_and_ground_state": ["r²SCAN+U single point, 18 runs (20 atoms): from 32 s (6×6×6 k-mesh, light settings) to 11 min (6×6×6 k-mesh, spin-polarised, light settings) on 4 vCPUs (AMD EPYC), summing to 54 min.", "r²SCAN+U single point, 32 runs (spin-polarised): from 40 s (20 atoms, 5×5×5 k-mesh, light settings) to 32 min (20 atoms, 6×6×6 k-mesh, light settings) on 16 vCPUs (AMD EPYC), summing to 1.9 h.", "r²SCAN+U single point (20 atoms, 6×6×6 k-mesh, spin-polarised, light settings): 15 min on 32 vCPUs (AMD EPYC).", "r²SCAN+U search for the lowest filling of the orbitals, 2 runs (20 atoms, spin-polarised, light settings): 42 s (16 k-points) and 7.2 min (3×3×3 k-mesh) on 4 vCPUs (AMD EPYC).", "r²SCAN+U relaxation, 5 runs (spin-polarised): from 1.7 min (20 atoms, 6×6×6 k-mesh, 6 steps) to 14 min (40 atoms, 5×5×5 k-mesh, 7 steps) on 16 vCPUs (AMD EPYC), summing to 26 min.", "r²SCAN+U single point with band energies, 3 runs (20 atoms, 500 k-points, spin-polarised): from 1.9 min (bands at 32 k-points) to 2.6 min (bands at 228 k-points) on 16 vCPUs (AMD EPYC), summing to 6.7 min.", "r²SCAN+U single point with density of states (20 atoms, 108 k-points, 864-point k-mesh for the density of states, spin-polarised): 66 s on 16 vCPUs (AMD EPYC).", "r²SCAN+U+SOC single point with density of states (20 atoms, 108 k-points, 864-point k-mesh for the density of states): 19 min on 16 vCPUs (AMD EPYC).", "Together these used 57 vCPU-hours."]}}